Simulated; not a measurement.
{"title": "Selective deposition: a molecule's loss from a full layer of Si(nPr)Cl₃ [trichloro(propyl)silane] on bare W(110), by heat", "notation": "A star marks what is bound to the surface. Where an atom or a bond is called the face's, it may be the layer's.", "scope": "Only a few sorts of loss were searched, and “the by-product” is whatever leaves the layer. The molecule's going back as it came isn't among them. What a scission leaves on the metal wasn't followed further. No other isomer of what leaves was searched.", "series": [{"series": "Selective deposition: a molecule's loss from a layer of Si(nPr)Cl₃ [trichloro(propyl)silane] on each surface, by heat", "what_changes": "the surface"}, {"series": "Selective deposition: a molecule's loss from a layer of each inhibitor on bare W(110), by heat", "what_changes": "the inhibitor"}], "method": {"slab": "The slab was cut from the bulk crystal, with 4 atomic layers. The lowest 2 are held at the bulk's places. Its pattern was then repeated in a wider cell. It carries a layer of SiC₃H₇ and Cl from Si(nPr)Cl₃, held by Si–W bonds (Si(nPr)Cl₃ → SiC₃H₇* + 3 Cl*), with 2 in the cell, or 1.3 per nm². Learned potentials proposed that packing, and it's full by our own criterion. For each sort of loss up to three molecules were tried, from the half that the potential finds better held (or the nearest pairs, for a disulfide), and the easiest is given. A weaker one may go sooner, and the last ones later. For this record DFT relaxed all but the 42 held atoms of the slab's 112 (W₈₄Si₂C₆H₁₄Cl₆), in a periodic cell of 12.94 by 12.94 Å at 118° (1.48 nm²) that is 27.5 Å high.", "dft": "Plane-wave PAW DFT, with a cutoff of 510 eV (around which the plane waves fade out), a 2×2 mesh of k-points shifted from Γ by 0.5 and 0.5 of a step, Gaussian smearing of 0.2 eV and a dipole correction. Structures were converged on r²SCAN+rVV10's own forces, to 0.03 eV/Å unless a doubt says otherwise, by our optimiser, in which a learned potential only chooses the next point. Each energy is then a single point with a search for lower electronic states, magnetic ones included. The values in optB88-vdW, rev-vdW-DF2 and RPBE are such single points on r²SCAN+rVV10's structures, and not those methods' own minima or saddles. RPBE has no dispersion term, so can put a state that dispersion binds, as it does a large adsorbed molecule, far too high.", "search_for_reactions": "The sorts of reaction were chosen by rule, from the molecule's groups and the face's sites. Each was searched with the potential PET-MAD (PET-MAD-S 1.6, learned from r²SCAN without spin), with D3(BJ) added, from many conformers at a few sites of each kind, by climbing from half-made bonds and by driving them. DFT followed the likeliest paths of the likeliest sorts, going by their tops and by how firmly their products are held. A product is its own path's, and a lower one may lie at another site. A saddle has a negative curvature in DFT, and was followed down on both sides. No barrier was searched for between the layer and a path's own start. A lower path, or another reaction altogether, may exist.", "warnings": "The optimiser's points go through the program's interface for dynamics, which can warn of a trajectory's energy whenever the search jumps to an unrelated structure. A real change of electronic state at a given structure shows against its single point, and is then listed as a doubt.", "states": "All of these are r²SCAN+rVV10's, unless a key names another method. An atom's number is its place in the cell, and a bonded neighbour is any atom within about 1.3 times the sum of the covalent radii, which at a saddle can be a mere contact. Energies count from the surface before the step, with any arriving gas far away. An imaginary wavenumber is from DFT's curvature along a direction that the optimiser's model gave, so its size is a lower limit. The dipole is the whole cell's, and is positive where its positive end is on top. Lists of vibrations hold the other atoms still, and so can give a smaller imaginary one. Positions are those of the molecule and the atoms that hold it, with the vacuum along +z."}, "known_errors": ["This method's transition states missed our check against measurements: r²SCAN+rVV10 put 18 of 19, mostly of small molecules on silicon and metals, lower against the gas than experiments do, and was off by 0.38 eV on average (76% of their mean size, or 3.7 decades in a rate at 250 °C), and rev-vdW-DF2 by 0.30 eV (59%). A second check judged r²SCAN+rVV10's mean errors by pass marks that we fixed beforehand. Its measurements are mostly of small molecules, and its desorptions mostly of weakly bound ones, near 200 K. The 55 free-energy barriers to desorption from metals were 22% off, mostly too high, which passes, but is no better than guessing one value for all (rev-vdW-DF2 was 30% off, mostly too low, and misses). Without Au and Ag r²SCAN+rVV10's error is 32%, which would miss. The 31 on bare oxides and graphite were 18% off, which passes (rev-vdW-DF2 was 29% off, and misses). The 20 prefactors of desorption were 1.5 decades off, mostly too high, which only just passes, but is no better than guessing one value for all. The 16 free-energy barriers to a first reaction on metals were 26% off, mostly too low, which misses (rev-vdW-DF2 was 26% off, mostly too low, and misses). The 14 free-energy barriers to a layer's decomposition on metals were 51% off, mostly too high, which misses, and is no better than guessing one value for all (rev-vdW-DF2 was 50% off, and misses). The worst was four times too high, in a perfect layer that left its fragments no free site, and 3 more layers gave no value. The 10 chances that a precursor reacts at a collision were 4.2 decades off, too high in 8, which misses, and is no better than guessing one value for all (rev-vdW-DF2 was 4.0 decades off, too high in 8, and misses). About half of those references are our estimates from the dose that saturates a face, whereas the calculation is for its best site. The 12 chances that H₂ or CH₄ reacts at a collision with a metal were 1.6 decades off, too high in 12, which passes (rev-vdW-DF2 was 1.0 decades off, too high in 10, and passes). The 43 full layers' densities were 27% off, which misses. On metals the outcome was right for 42 of 43 molecules that react on heating, and 18 of 27 that leave whole, which misses. Another 5 of its slowest cases hadn't ended. No rate was checked for a precursor of Mo, Ru or Hf, on a native oxide, or for any precursor on a layer.", "Outside the rates, energies are electronic ones, extrapolated to no smearing, with no zero-point, thermal or entropy terms and no spin–orbit coupling. They hold for this slab and coverage, and the slab's size wasn't varied for this case.", "The layer is one small, perfect patch, and its neighbours' rearranging adds noise to every energy. A molecule beside a gap, a step or an earlier loss may go much sooner. One that has made further bonds to the face or to its neighbours, which this layer leaves out, may go much later.", "These are calculated steps on ideal slabs, and no forecast of whether or where a film grows, even where the methods agree. A rule that we built on such steps called 22 of 50 published cases of selective deposition rightly (44%), where always saying “no selectivity” gets 25."], "doubts": ["Some of these results are doubtful; see the notes after them."], "reactions": [{"sort": "Si–C scission", "equation": "C₃H₇Si* → C₃H₇* + Si*", "reacting_bonds": {"where_the_path's_search_began": "with the C brought to a W atom bonded to one Si and ten W, for the first molecule that was tried", "bonds_to_break": ["Si85–C88"], "pairs_that_the_search_drew_together": ["C88–W65"]}, "outcome": "One saddle was found on the path.", "values": [{"quantity": "energy of the highest saddle, from the surface before it", "eV": {"r²SCAN+rVV10": 1.62, "optB88-vdW": 1.57, "rev-vdW-DF2": 1.5, "RPBE": 1.91}, "agreement": "The slab's 3 methods with dispersion agree on the sign, and span 0.12 eV, or 7% of r²SCAN+rVV10's value. RPBE, without dispersion, has the same sign as r²SCAN+rVV10."}, {"quantity": "reaction energy with all the products on the surface, from the surface before it", "eV": {"r²SCAN+rVV10": 1.35, "optB88-vdW": 1.3, "rev-vdW-DF2": 1.24, "RPBE": 1.71}, "agreement": "The slab's 3 methods with dispersion agree on the sign, and span 0.11 eV, or 8% of r²SCAN+rVV10's value. RPBE, without dispersion, has the same sign as r²SCAN+rVV10."}], "states": [{"state": "the path's start", "is": "a minimum", "energy_eV": 0.06, "lengths_Å": {"Si85–C88": 1.89, "C88–W65": 4.11}}, {"state": "the saddle", "is": "a saddle", "energy_eV": 1.62, "lengths_Å": {"Si85–C88": 2.29, "C88–W65": 2.36}, "imaginary_wavenumber_per_cm": 315, "bonded_neighbours_Å": {"W65": "C88 2.36, Si85 2.49, 10 W at 2.65 to 3.26", "Si85": "C88 2.29, W65 2.49, W69 2.53, W70 2.61, W64 3.16", "C88": "H95 1.09, H94 1.18, C87 1.54, Si85 2.29, W65 2.36"}, "bader_charges_e": {"W65": 0.22, "Si85": -0.03, "C88": -0.48}, "work_function_eV": 4.12, "dipole_e_Å": 0.76, "other_bonds_since_the_reactants": "W82–H94 formed"}, {"state": "the path's end", "is": "a minimum", "energy_eV": 1.35, "lengths_Å": {"Si85–C88": 2.88, "C88–W65": 2.29}, "bonded_neighbours_Å": {"W65": "C88 2.29, Si85 2.53, 10 W at 2.66 to 3.31", "Si85": "W69 2.47, W65 2.53, W70 2.58, W64 3.16", "C88": "H95 1.10, H94 1.17, C87 1.54, W65 2.29, W82 2.43"}, "bader_charges_e": {"W65": 0.31, "Si85": -0.23, "C88": -0.42}, "work_function_eV": 4.18, "dipole_e_Å": 0.71, "other_bonds_since_the_reactants": "W82–C88 and W82–H94 formed"}], "vibrations_at_its_top": {"method": "r²SCAN+rVV10, harmonic, with imaginary wavenumbers written as negative", "moving_atoms": "CH3Si", "zero_point_energy_less_the_reactants_eV": -0.12, "wavenumbers_per_cm": [3038, 2909, 1971, 1323, 1239, 1160, 1150, 1094, 705, 545, 339, 304, 259, 152, -229]}, "positions_Å": {"the saddle": "W64 2.39 3.86 12.65; W65 2.12 6.61 12.68; W69 4.89 4.90 12.69; W70 4.65 7.64 12.77; Si85 3.63 6.03 14.57; C87 1.23 7.37 15.93; C88 1.37 6.24 14.89; H94 0.29 6.35 14.43; H95 1.36 5.27 15.38", "the path's end": "W64 2.40 3.87 12.66; W65 2.06 6.59 12.76; W69 4.90 4.90 12.67; W70 4.64 7.64 12.76; W82 -0.38 5.52 12.75; Si85 3.75 6.02 14.55; C87 0.94 7.37 15.74; C88 0.89 6.24 14.69; H94 -0.28 6.27 14.54; H95 1.07 5.30 15.23"}}], "rates": {"about": "Rates are by transition-state theory, from each named method's energies on r²SCAN+rVV10's structures, with a value for each temperature. The spread is the range of the methods' logarithms. rev-vdW-DF2 and optB88-vdW are close kin, so their agreement shows little. Gases are ideal, with their translation, rigid rotation, symmetry number and spin. Calculated vibrations are r²SCAN+rVV10's harmonic ones, of the whole molecule and of the surface's light atoms that it engages. A small imaginary one counts as real, and any under 50 cm⁻¹ is raised to that. Estimated vibrations come from a rule of ours, which turns a gas's rigid motions into soft vibrations and is fitted to calculated ones, so their prefactors are only typical ones. On 919 calculated states, most of them outside that fit, it misses the free energy's thermal part by 12% on average (about 13-fold in a rate at 280 °C), and by far more with bulky ligands, so it's shifted to match a like calculated state where there is one. “At once” marks a constant over kT/h, about 10¹³ s⁻¹, where this theory fails and no spread is given. A reaction's rate is how fast an unreacted site is converted for good, if that were its only reaction. A product can fall back until its by-product leaves, or until a further step uses it up, which is assumed to take a second. Only the time that a site spends unreacted is counted, so a rate can exceed that step's. Tunnelling, other conformers and a weakly bound molecule's free gliding are left out, so the spread isn't the whole error. These are single steps on an ideal face, and not rates of growth.", "celsius": [150, 250, 350, 450], "reactions": [{"equation": "C₃H₇Si* → C₃H₇* + Si*", "note": "By r²SCAN+rVV10 at 150 °C its product mostly falls back, so its rate rests on the assumed further step, and would be higher if that is quicker, as when its parts move apart on the metal or one of them desorbs.", "vibrations": "calculated and estimated", "over_its_transition_state": {"log10_prefactor_per_second_at_250_C": 13.3, "arrhenius_activation_energy_eV_at_250_C": {"r²SCAN+rVV10": 1.54, "rev-vdW-DF2": 1.41, "optB88-vdW": 1.49}, "log10_rate_constant_per_second": {"r²SCAN+rVV10": [-5.0, -1.5, 0.9, 2.6], "rev-vdW-DF2": [-3.5, -0.3, 1.9, 3.5], "optB88-vdW": [-4.4, -1.0, 1.3, 3.0], "spread": [1.5, 1.2, 1.0, 0.9]}}, "log10_reverse_rate_constant_per_second": {"r²SCAN+rVV10": [9.6, 10.4, 10.9, 11.2], "rev-vdW-DF2": [9.8, 10.5, 11.0, 11.3], "optB88-vdW": [9.7, 10.4, 10.9, 11.3], "spread": [0.2, 0.1, 0.1, 0.1]}, "log10_rate_of_first_reaching_its_product_per_site_per_second": {"r²SCAN+rVV10": [-5.0, -1.5, 0.9, 2.6], "rev-vdW-DF2": [-3.5, -0.3, 1.9, 3.5], "optB88-vdW": [-4.4, -1.0, 1.3, 3.0], "spread": [1.5, 1.2, 1.0, 0.9]}, "log10_rate_per_site_per_second": {"r²SCAN+rVV10": [-14.6, -11.8, -10.0, -8.6], "rev-vdW-DF2": [-13.3, -10.8, -9.1, -7.8], "optB88-vdW": [-14.1, -11.4, -9.6, -8.3], "spread": [1.3, 1.0, 0.9, 0.8]}}]}, "notes_on_the_results": {"doubts": ["In C₃H₇Si* → C₃H₇* + Si* nothing was followed to the gas. Its products lie where the path ended, which may be far above their lowest places. So the molecule may decompose nearly as fast as it crosses that top."]}, "run_times": ["r²SCAN+rVV10 relaxation, with the learned potential PET-MAD choosing the steps, 2 runs (112 atoms): 124 to 217 s each on 16 vCPUs (AMD EPYC).", "r²SCAN+rVV10 single point, with a search for lower electronic states, 5 runs (112 atoms): 722 to 1,537 s each on 16 vCPUs (AMD EPYC, Intel Xeon).", "search for the step's paths with the learned potential PET-MAD and D3(BJ) (112 atoms): 2,828 s on 32 vCPUs (AMD EPYC).", "r²SCAN+rVV10 search for saddles and their ends in the DFT code, with the learned potential PET-MAD choosing the steps (112 atoms): 9,568 s on 16 vCPUs (Intel Xeon).", "rev-vdW-DF2 single point, with a search for lower electronic states (112 atoms): 1,687 s on 16 vCPUs (Intel Xeon).", "optB88-vdW single point, with a search for lower electronic states (112 atoms): 405 s on 16 vCPUs (AMD EPYC).", "RPBE single point, with a search for lower electronic states (112 atoms): 388 s on 16 vCPUs (AMD EPYC).", "rev-vdW-DF2 single points on 2 structures in the DFT code, with a search for lower electronic states (112 atoms): 706 s on 16 vCPUs (AMD EPYC).", "optB88-vdW single points on 2 structures in the DFT code, with a search for lower electronic states (112 atoms): 732 s on 16 vCPUs (AMD EPYC).", "RPBE single points on 2 structures in the DFT code, with a search for lower electronic states (112 atoms): 805 s on 16 vCPUs (AMD EPYC).", "r²SCAN+rVV10 force constants by finite differences in the DFT code, 4 runs (112 atoms): 379 to 3,397 s each on 16 vCPUs (AMD EPYC, Intel Xeon)."]}